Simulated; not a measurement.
{"material": "amorphous SiO₂/largely crystalline HfO₂ with an oxide layer of 75% B and 25% Zr", "family": "dipole layers between amorphous silica and largely crystalline hafnia", "design": {"dopant": "B", "codopant": "Zr", "share": 25}, "added_cations_1e14_per_cm2": {"B": 5.44, "Zr": 1.81}, "method": "Learned potentials made this structure. NEP89 quenched the two films, and PET-MAD relaxed them, and then, with every mass set to 25 u, melted the middle of the stack at 5000 K, held it at 3200 K for 4.5 ps, cooled it to 1400 K in 9 ps and then to 100 K, and relaxed it. r²SCAN at 500 eV (PAW, Γ point, dipole correction) then relaxed it for up to 12 steps, towards 0.12 eV/Å. Atoms tagged 0 stayed where the potentials put them, and those tagged 2 moved as one body. The undoped stacks' and crystalline oxides' values were calculated beforehand in the DFT code, with the same PAW files. A threshold shift is the vacuum step of a blank, which is the same stack with a layer of HfO₂, less this stack's.", "check_against_measurements": "This method missed its check: for six elements, differences between mean shifts were 0.32 V off, where 0.25 was allowed and predicting no change gives 0.44. That supports a large change's direction, and not its size. The other quantities are unchecked. No measured shift was compared for B. No measured shift was compared for Zr.", "limits": "There is no silicon channel, gate metal or fixed charge, and the layer was put at the interface by hand. The potentials have no explicit long-range electrostatics. PET-MAD's energies favour large dipoles more than r²SCAN's do, so it probably exaggerates differences between layers. The slab's free faces can set its gap. The melt's height is fixed by an assumed volume for each oxide, which the added thickness mostly repeats.", "note": "This is one small glass. Its step scatters from glass to glass by 0.6 to 1.2 V, depending on the layer, so only the mean of many is a prediction. A state's shares are as the DFT code divides it among the atoms, and another division would give other shares.", "zero_of_the_shifts": "The blank only adds HfO₂ to HfO₂, which should shift nothing, yet its vacuum step lies 0.26 ± 0.05 V from that of the stack with no layer, for an unknown cause. So the zero of these shifts is unsure by about that much, and those from the blank were mostly more negative than the measured ones. This layer's mean shift is negative from the blank and positive from the stack with no layer, so the calculation doesn't show which way it moves a threshold.", "threshold_shift_of_all_cells_V": {"mean": -0.006, "standard_error": 0.083, "cells": 126, "mean_from_the_stack_with_no_layer": 0.252}, "r2SCAN": {"vacuum_step_hafnia_less_silica_eV": -2.468, "slab_gap_eV": 3.802, "highest_filled_state_shares": {"O": 0.94, "Si": 0.01, "Hf": 0.03, "B": 0.02, "Zr": 0.0}, "lowest_empty_state_shares": {"O": 0.39, "Si": 0.0, "Hf": 0.61, "B": 0.0, "Zr": 0.0}, "threshold_shift_V": 1.178, "largest_force_left_eV_per_angstrom": 0.276, "dopants": {"B": {"effective_coordination_number": 2.93, "oxygen_bond_angstrom": 1.373, "share_of_its_oxygens_on_Si": 0.13, "share_of_its_oxygens_on_Hf": 0.53}, "Zr": {"effective_coordination_number": 6.03, "oxygen_bond_angstrom": 2.101, "share_of_its_oxygens_on_Si": 0.15, "share_of_its_oxygens_on_Hf": 0.62}}, "Si_O_Si_bridges": 45, "oxygens_on_one_Si": 6, "O_O_bonds": 0}, "structure_from_the_learned_potentials": {"cell_angstrom": [10.5, 10.5, 29.0], "elements": "O Si O Si O O O Si Si Si Si O O O O O O O Si O O O O O O O O Si Si O O O Si Si Si Si O O O O O Si O Si Si O O Si O O O Si Si Si O O Si O O O O O O O O O O Si Si O O Si O O O Hf Hf O O O O Hf Hf O O Hf O O O Hf Hf O Hf O O O O O O Hf Hf Hf O Hf Hf O O O O O O O O O Hf Hf Hf O O O O Hf Hf O O O Hf O O Hf O Hf Hf O Hf O O O O Hf O O O O O B O O O O B O Zr O B O O O B O O B B O Zr", "tags": "000111001000100001110011001000101100001100001110000111111100111110111110122111221122221221111121112222111211111111122221222222111121212122122222111111111111111111111", "positions_angstrom": [[5.39, 8.342, 5.873], [2.246, 3.444, 5.957], [2.34, 6.485, 7.941], [3.404, 8.812, 10.9], [9.071, 5.335, 10.663], [6.347, 9.359, 12.541], [1.194, 2.421, 5.239], [0.856, 8.887, 6.455], [7.711, 4.695, 10.098], [4.861, 2.137, 6.571], [2.404, 6.354, 6.312], [0.125, 1.775, 7.564], [8.257, 0.169, 13.759], [1.341, 10.381, 6.018], [5.27, 7.155, 8.188], [6.27, 3.005, 6.583], [5.158, 4.375, 8.432], [3.004, 3.802, 9.81], [0.986, 0.336, 10.598], [5.76, 6.819, 12.845], [3.773, 2.955, 5.664], [7.704, 4.504, 8.467], [9.414, 9.106, 15.448], [3.927, 5.575, 11.484], [3.962, 6.274, 5.943], [1.108, 8.76, 8.053], [2.463, 7.676, 10.241], [6.443, 4.4, 7.436], [5.823, 9.786, 6.486], [7.312, 9.922, 5.898], [7.998, 0.078, 10.924], [1.628, 7.661, 5.717], [5.491, 5.547, 11.905], [6.242, 2.83, 11.637], [0.986, 2.712, 8.544], [5.941, 8.342, 9.044], [6.418, 5.698, 6.444], [5.719, 9.681, 8.115], [2.457, 10.113, 10.713], [7.144, 10.312, 16.319], [4.353, 1.982, 8.122], [0.433, 1.247, 6.061], [5.031, 0.62, 6.013], [8.786, 10.09, 6.45], [8.424, 10.368, 15.348], [4.894, 8.657, 10.248], [3.752, 8.601, 12.459], [1.553, 7.498, 8.954], [9.752, 8.802, 6.187], [9.444, 0.815, 5.598], [1.853, 4.984, 5.622], [2.724, 4.516, 11.252], [0.065, 5.266, 10.08], [5.226, 8.35, 13.102], [10.246, 9.84, 10.089], [2.665, 3.414, 12.403], [7.312, 0.13, 12.413], [5.11, 2.576, 10.516], [0.121, 3.906, 9.191], [8.699, 10.322, 8.066], [7.551, 8.462, 9.484], [6.472, 5.648, 10.591], [5.838, 4.103, 12.575], [0.204, 6.685, 9.318], [1.364, 1.613, 9.665], [2.088, 3.343, 7.556], [1.258, 5.204, 11.171], [8.632, 9.778, 9.627], [4.378, 3.179, 9.214], [7.574, 3.24, 10.804], [6.472, 1.51, 12.497], [5.295, 6.881, 6.586], [7.108, 9.329, 18.823], [7.779, 0.479, 23.757], [7.45, 9.229, 21.944], [4.691, 5.561, 19.656], [7.477, 0.703, 18.111], [7.328, 6.655, 16.049], [10.219, 0.484, 23.706], [4.922, 9.236, 21.747], [0.602, 5.709, 18.055], [1.926, 4.187, 18.302], [1.088, 3.979, 22.232], [2.528, 3.978, 23.759], [4.969, 7.484, 23.705], [8.924, 5.729, 23.332], [8.645, 7.484, 20.012], [7.778, 3.979, 23.761], [2.201, 2.229, 21.944], [10.2, 2.104, 19.626], [5.246, 7.053, 15.957], [3.835, 0.584, 19.481], [7.097, 3.973, 17.972], [6.254, 0.618, 20.08], [2.529, 0.478, 23.758], [0.775, 7.483, 20.02], [8.334, 5.44, 18.586], [0.938, 0.483, 20.174], [7.451, 2.231, 21.945], [3.673, 5.729, 23.333], [3.674, 9.228, 23.332], [6.338, 3.981, 22.234], [0.784, 9.322, 18.183], [9.951, 5.882, 19.675], [9.862, 9.05, 19.598], [2.201, 9.229, 21.944], [3.586, 3.657, 19.382], [3.211, 8.845, 18.677], [9.137, 0.377, 19.216], [0.527, 4.032, 20.066], [9.192, 8.113, 17.63], [6.115, 3.977, 20.071], [8.505, 2.656, 18.664], [2.586, 4.392, 16.46], [4.956, 2.204, 19.674], [1.087, 0.479, 22.233], [8.924, 2.23, 23.334], [10.219, 3.985, 23.703], [10.173, 2.236, 21.748], [5.788, 7.37, 20.075], [7.779, 7.479, 23.758], [1.088, 7.48, 22.23], [8.924, 9.229, 23.333], [2.528, 7.478, 23.756], [10.172, 9.238, 21.747], [10.172, 5.738, 21.747], [5.087, 9.238, 19.431], [0.62, 7.695, 16.263], [9.099, 1.174, 16.219], [1.81, 7.471, 17.895], [2.201, 5.728, 21.944], [2.158, 0.212, 18.461], [6.338, 7.479, 22.232], [5.77, 5.599, 17.99], [6.338, 0.479, 22.232], [3.177, 6.753, 16.481], [7.451, 5.728, 21.946], [10.22, 7.484, 23.703], [5.454, 8.135, 17.618], [3.674, 2.228, 23.334], [4.923, 2.235, 21.75], [4.968, 3.983, 23.705], [4.969, 0.481, 23.704], [4.922, 5.738, 21.749], [0.588, 0.981, 12.025], [7.933, 5.433, 15.687], [0.752, 1.536, 15.333], [9.945, 3.386, 16.103], [9.128, 5.358, 15.016], [7.321, 4.278, 16.069], [3.351, 5.421, 16.0], [2.918, 6.008, 18.993], [1.328, 2.303, 13.281], [10.493, 3.746, 13.838], [2.133, 1.053, 15.44], [2.603, 0.547, 16.572], [1.181, 2.219, 18.256], [2.737, 1.244, 14.269], [9.935, 8.278, 16.417], [6.006, 2.183, 17.933], [5.098, 8.492, 14.684], [9.873, 4.192, 14.942], [10.125, 2.045, 15.944], [4.465, 5.322, 15.249], [7.335, 7.34, 18.262]]}, "structure_after_r2SCAN": {"cell_angstrom": [10.5, 10.5, 29.0], "elements": "O Si O Si O O O Si Si Si Si O O O O O O O Si O O O O O O O O Si Si O O O Si Si Si Si O O O O O Si O Si Si O O Si O O O Si Si Si O O Si O O O O O O O O O O Si Si O O Si O O O Hf Hf O O O O Hf Hf O O Hf O O O Hf Hf O Hf O O O O O O Hf Hf Hf O Hf Hf O O O O O O O O O Hf Hf Hf O O O O Hf Hf O O O Hf O O Hf O Hf Hf O Hf O O O O Hf O O O O O B O O O O B O Zr O B O O O B O O B B O Zr", "tags": "000111001000100001110011001000101100001100001110000111111100111110111110122111221122221221111121112222111211111111122221222222111121212122122222111111111111111111111", "positions_angstrom": [[5.39, 8.342, 5.873], [2.246, 3.444, 5.957], [2.34, 6.485, 7.941], [3.412, 8.79, 10.877], [9.089, 5.308, 10.68], [6.214, 9.297, 12.684], [1.194, 2.421, 5.239], [0.856, 8.887, 6.455], [7.737, 4.664, 10.102], [4.861, 2.137, 6.571], [2.404, 6.354, 6.312], [0.125, 1.775, 7.564], [8.288, -0.139, 13.718], [1.341, 10.381, 6.018], [5.27, 7.155, 8.188], [6.27, 3.005, 6.583], [5.158, 4.375, 8.432], [3.026, 3.754, 9.819], [0.999, 0.31, 10.579], [5.678, 6.702, 12.958], [3.773, 2.955, 5.664], [7.704, 4.504, 8.467], [9.004, 8.302, 15.242], [3.953, 5.5, 11.501], [3.962, 6.274, 5.943], [1.108, 8.76, 8.053], [2.488, 7.65, 10.224], [6.443, 4.4, 7.436], [5.823, 9.786, 6.486], [7.312, 9.922, 5.898], [7.928, -0.074, 10.941], [1.628, 7.661, 5.717], [5.508, 5.459, 11.927], [6.306, 2.756, 11.642], [0.986, 2.712, 8.544], [5.941, 8.342, 9.044], [6.418, 5.698, 6.444], [5.719, 9.681, 8.115], [2.483, 10.094, 10.637], [7.092, 9.901, 16.189], [4.353, 1.982, 8.122], [0.433, 1.247, 6.061], [5.031, 0.62, 6.013], [8.786, 10.09, 6.45], [8.399, 9.797, 15.247], [4.921, 8.657, 10.269], [3.684, 8.523, 12.442], [1.553, 7.498, 8.954], [9.752, 8.802, 6.187], [9.444, 0.815, 5.598], [1.853, 4.984, 5.622], [2.742, 4.451, 11.264], [0.088, 5.249, 10.103], [5.099, 8.252, 13.177], [10.23, 9.847, 10.088], [2.733, 3.339, 12.409], [7.274, -0.013, 12.436], [5.159, 2.547, 10.52], [0.121, 3.906, 9.191], [8.699, 10.322, 8.066], [7.561, 8.414, 9.433], [6.501, 5.611, 10.638], [5.904, 4.026, 12.593], [0.22, 6.679, 9.36], [1.337, 1.625, 9.691], [2.088, 3.343, 7.556], [1.283, 5.149, 11.191], [8.626, 9.736, 9.612], [4.409, 3.162, 9.223], [7.618, 3.194, 10.791], [6.555, 1.437, 12.516], [5.295, 6.881, 6.586], [6.641, 8.438, 18.593], [7.314, -0.426, 23.564], [6.986, 8.324, 21.751], [4.264, 4.665, 19.452], [7.026, -0.134, 18.111], [6.87, 5.821, 15.866], [9.755, -0.421, 23.513], [4.457, 8.33, 21.555], [0.182, 4.834, 17.838], [1.528, 3.337, 18.038], [0.624, 3.074, 22.04], [2.063, 3.072, 23.566], [4.504, 6.578, 23.513], [8.46, 4.824, 23.14], [8.224, 6.601, 19.79], [7.314, 3.074, 23.568], [1.737, 1.324, 21.752], [9.808, 1.212, 19.422], [4.865, 6.437, 15.607], [3.374, -0.312, 19.294], [6.673, 3.081, 17.751], [5.769, -0.286, 19.914], [2.064, -0.427, 23.566], [0.345, 6.594, 19.826], [7.912, 4.53, 18.407], [0.536, -0.396, 19.955], [6.986, 1.325, 21.753], [3.208, 4.823, 23.141], [3.209, 8.322, 23.14], [5.874, 3.075, 22.041], [0.363, 8.454, 17.958], [9.535, 4.988, 19.472], [9.45, 8.16, 19.383], [1.736, 8.324, 21.751], [3.132, 2.783, 19.178], [2.783, 7.972, 18.435], [8.654, -0.506, 19.249], [0.105, 3.14, 19.861], [8.754, 7.268, 17.414], [5.662, 3.07, 19.906], [8.108, 1.74, 18.438], [2.326, 3.655, 16.253], [4.464, 1.326, 19.494], [0.623, -0.426, 22.04], [8.46, 1.324, 23.141], [9.755, 3.079, 23.51], [9.709, 1.331, 21.556], [5.338, 6.476, 19.88], [7.315, 6.574, 23.565], [0.624, 6.574, 22.038], [8.459, 8.324, 23.14], [2.064, 6.572, 23.564], [9.708, 8.333, 21.554], [9.707, 4.833, 21.554], [4.634, 8.332, 19.221], [0.172, 6.815, 16.05], [9.431, 0.267, 16.085], [1.399, 6.601, 17.644], [1.736, 4.822, 21.751], [1.747, -0.655, 18.199], [5.873, 6.574, 22.04], [5.36, 4.676, 17.825], [5.873, -0.427, 22.039], [2.811, 6.034, 16.233], [6.986, 4.823, 21.754], [9.755, 6.579, 23.511], [5.039, 7.217, 17.412], [3.209, 1.323, 23.142], [4.459, 1.33, 21.557], [4.504, 3.078, 23.513], [4.505, -0.425, 23.512], [4.457, 4.832, 21.556], [0.676, 0.87, 12.064], [7.518, 4.611, 15.506], [0.896, 1.232, 15.245], [9.608, 2.641, 15.913], [8.738, 4.617, 14.893], [6.934, 3.436, 15.869], [3.028, 4.719, 15.739], [2.496, 5.132, 18.753], [1.53, 2.109, 13.319], [10.521, 3.383, 13.844], [2.164, 0.519, 15.309], [2.412, -0.243, 16.382], [0.783, 1.358, 18.037], [2.88, 0.851, 14.239], [9.502, 7.441, 16.199], [5.557, 1.326, 17.802], [4.812, 8.188, 14.752], [9.646, 3.569, 14.844], [10.146, 1.381, 15.795], [4.076, 4.696, 14.888], [6.906, 6.437, 18.055]]}, "run_times": ["melt and quench of 2 cells with the learned potential PET-MAD, 64 runs (165 atoms): 2,003 to 8,393 s each on 4 vCPUs (AMD EPYC, Intel Xeon).", "r²SCAN relaxation, 128 runs (165 atoms): 113 to 844 s each on 16 vCPUs (AMD EPYC, Intel Xeon).", "HSE06 single point, 4 runs (165 atoms): 447 to 680 s each on 16 vCPUs (AMD EPYC, Intel Xeon)."]}